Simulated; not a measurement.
{"fragment": "SiClF3", "formula": "SiClF3", "face": "hexagonal MoSi₂(10-11)", "about": "Part of a network of reactions for the thermal atomic layer deposition of MoSi2 on itself. The slab was cut from the crystal at rev-vdW-DF2's lattice (a = 4.612, c = 6.600 Å), and is 6.8 Å thick, with its lowest 45% of atoms held and Si outermost. In rev-vdW-DF2 it had the lowest surface energy, by only 0.7%, of 24 endings of 6 low-index faces that aren't polar, each in its smallest cell, at chemical potentials midway between those of the film's equilibria with its two neighbouring solids. In rev-vdW-DF2's tests of this slab with Cl, CO and an adatom, a finer k-mesh than the energies' moved an energy of adsorption by up to 0.02 eV (1.5%), a wider cell (where the site was the same) by 0.02 eV (1.3%), and more held layers by 0.03 eV (2.0%), where the percentages are of those energies' mean size. The solid MoSi2 of a cycle's reactions is the usual form, against which this one's static energy is +0.028 eV an atom in rev-vdW-DF2. The film is taken to be this form of the crystal, though it may grow in another, or be amorphous.", "method": "Plane-wave PAW DFT. rev-vdW-DF2 made the structures and vibrations, from starts that learned potentials proposed, and r²SCAN+rVV10, optB88-vdW and RPBE are single points on those structures. optB88-vdW is close kin to rev-vdW-DF2, so their agreement shows little, and RPBE has no dispersion, so it binds large fragments too weakly. A star marks what is adsorbed. Each fragment is alone in its cell on a clean face, where a film that grows is crowded and rough. Energies are electronic, with no zero-point energy unless they say so. The slab is Mo18Si42, with its lowest 27 atoms held, in a cell of 1.07 nm² by 25 Å, with a dipole correction. Its k-mesh is 2×2 shifted for structures and 3×3 for energies, which are extrapolated from a Gaussian smearing of 0.2 eV. Each energy had a search for lower electronic states. rev-vdW-DF2's also tested for a magnet, and the other methods have spin only where it found one. Free molecules and solids were relaxed in rev-vdW-DF2 too, in cells and meshes of their own, and each method has one cutoff for them and the slab. Atoms count as bonded within 1.22 times the sum of their covalent radii plus 0.1 Å, and hollows of different stacking aren't told apart. Wavenumbers are with the slab held still, so by the reduced mass the stretch of a bond to one of its atoms is too low, by up to about half where that atom is much the lighter.", "search": "The learned potential PET-MAD relaxed 112 starts, which were made by bringing the free molecule down onto the face, so a form that lies behind a barrier isn't among them. It then tried 96 changes to the lowest. Another learned potential relaxed 144 more starts. DFT relaxed 5 of the proposed structures.", "known_errors": ["Against 9 binding energies of H, O and small molecules on Ru, Rh and Ir, derived from measurements, the mean absolute error was 0.33 eV (29% of the mean size) in rev-vdW-DF2, 0.49 (43%) in r²SCAN+rVV10, 0.33 (29%) in optB88-vdW and 0.29 (25%) in RPBE. In rev-vdW-DF2, all of them were too strong. RPBE's error is mostly that of NH₃ and two alkanes, which it binds too weakly or not at all. In rev-vdW-DF2, 7 differences between them of over 0.2 eV (0.61 on average) were 25% off, and 100% had the right sign. So rev-vdW-DF2 missed our pass mark (0.2 eV and 25%, with differences under 50% off and 85% right in sign). Trends between faces are barely tested. No measured case had a halogen, a precursor or a large ligand, or was on Mo or a compound.", "A random 75 early fragments were searched again, about three times as hard and from another seed. In rev-vdW-DF2 that found a state over 0.1 eV lower (3% of a mean formation energy) in 6 of them, by at most 0.8 eV. The larger ones among them had had about 50 to 65 starts on PET-MAD, where later ones have 112."], "adsorption_energy_eV": {"reaction": "SiClF3(g) → SiClF3*", "rev-vdW-DF2": -0.28, "r²SCAN+rVV10": -0.31, "optB88-vdW": -0.37, "RPBE": 0.12, "range": "0.49 eV, 181% of their mean size (0.09 eV without RPBE)", "signs": "differ, but only by RPBE's"}, "formation_energy_eV": {"reaction": "3 HF(g) + SiH4(g) + HCl(g) → SiClF3* + 4 H2(g)", "rev-vdW-DF2": -4.92, "r²SCAN+rVV10": -5.28, "optB88-vdW": -5.19, "RPBE": -4.04, "range": "1.24 eV, 26% of their mean size (0.36 eV without RPBE)", "signs": "agree"}, "desorption": {"about": "Whole, by detailed balance with an ideal gas, assuming that every collision sticks with no barrier, on 15 sites a nm². It may react sooner. The adsorbate's atoms vibrate harmonically on a rigid slab, with imaginary modes and those under 50 cm⁻¹ raised to that, which understates the entropy of what is loosely bound.", "°C": [200, 300, 400], "rev-vdW-DF2_zero_point_change_on_adsorbing_eV": 0.02, "free_energy_of_adsorption_at_10_Pa_eV": {"rev-vdW-DF2": [0.88, 1.11, 1.33], "r²SCAN+rVV10": [0.85, 1.08, 1.3], "optB88-vdW": [0.79, 1.02, 1.24]}, "log10_rate_constant_per_s": {"rev-vdW-DF2": [13.2, 13.6, 13.7], "r²SCAN+rVV10": [12.9, 13.3, 13.5], "optB88-vdW": [12.3, 12.8, 13.1], "range": [0.9, 0.8, 0.6]}, "unbound_at_this_structure_or_too_weakly_bound_for_a_rate_in": ["RPBE"]}, "in_rev-vdW-DF2": {"bonded": "no bond to the slab", "bonds_to_the_slab_Å": "none, and the nearest contact is 3.33 Å", "own_bonds_Å": {"F1–Si2": 1.58, "Si2–F3": 1.58, "Si2–F4": 1.58, "Si2–Cl5": 2.01}, "bader_charge_e": -0.05, "bader_charges_e": {"F1": -0.84, "Si2": 3.22, "F3": -0.85, "F4": -0.83, "Cl5": -0.74}, "work_function_eV": {"clean": 5.07, "with_it": 5.08}, "largest_move_of_a_slab_atom_Å": 0.01, "wavenumbers_cm-1": "5 12 19 29 36 38 208 209 320 327 329 559 830 953 965", "poses_and_their_eV_above_it_on_the_structures_mesh": [["no bond to the slab", 0.0], ["no bond to the slab", 0.06]], "structure_Å": "F1 0.00 0.00 3.07; Si2 1.16 -1.00 3.44; F3 2.49 -0.53 2.72; F4 1.40 -0.95 5.00; Cl5 0.70 -2.88 2.86"}, "run_times": ["a search for a fragment's poses with the learned potential PET-MAD (65 atoms): 476 s on 16 vCPUs (AMD EPYC).", "relaxations with a learned potential, and not DFT (65 atoms): 18 s on one shared H100.", "rev-vdW-DF2 relaxation of a slab, 6 runs (60 to 65 atoms): 35 to 201 s each on 16 vCPUs (AMD EPYC, Intel Xeon).", "rev-vdW-DF2 single point on a slab, with a search for lower electronic states, 3 runs (60 to 65 atoms): 21 to 289 s each on 16 vCPUs (AMD EPYC, Intel Xeon).", "r²SCAN+rVV10 single point on a slab, with a search for lower electronic states, 2 runs (60 to 65 atoms): 90 to 94 s each on 16 vCPUs (AMD EPYC, Intel Xeon).", "optB88-vdW single point on a slab, with a search for lower electronic states, 2 runs (60 to 65 atoms): 33 to 38 s each on 16 vCPUs (AMD EPYC, Intel Xeon).", "RPBE single point on a slab, with a search for lower electronic states, 2 runs (60 to 65 atoms): 33 to 34 s each on 16 vCPUs (Intel Xeon).", "rev-vdW-DF2 force constants of an adsorbate by finite differences in the DFT code (65 atoms): 735 s on 16 vCPUs (Intel Xeon)."]}